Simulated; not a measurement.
{"formula": "KAlF4", "space_group": "P4/mbm", "property": "spin–orbit splittings at the band edges", "method": {"name": "r²SCAN with spin–orbit coupling", "program": "dft", "known_error": "In our tests on 11 semiconductors with no atom heavier than tellurium, r²SCAN's split-off energies were typically 5% under the measured ones (in Carrier and Wei, arXiv:cond-mat/0403409), while its gaps are usually too narrow, and its spin splittings have had only one test against measurement (Sakano et al., arXiv:1205.3005)."}, "notes": ["The bands, and so the gap, were made self-consistent with spin–orbit coupling, with no atom moved.", "The crystal has an inversion, which with time reversal keeps every level twofold, so no band's spins are split.", "The remaining notes are on the crystal's structure and ground state.", "The gap of a halide in r²SCAN is typically 25 to 35% too narrow, by our tests."], "structure": {"cell": {"a": 5.023, "c": 6.17}, "sites": [["K", "2c", 0, 0.5, 0.5], ["Al", "2a", 0, 0, 0], ["F", "4e", 0, 0, 0.2866], ["F", "4g", 0.1942, 0.6942, 0]], "relaxed_in": "r²SCAN", "starting_structure": "a measured one from the Crystallography Open Database"}, "values": {"r²SCAN_gap_without_the_coupling_eV": 8.18, "r²SCAN_gap_with_the_coupling_eV": 8.18, "valence_top_at": "M", "conduction_bottom_at": "Γ", "valence_spin_splitting_meV": 0, "valence_spin_splitting_coefficient_α_eV_Å": 0, "conduction_spin_splitting_meV": 0, "conduction_spin_splitting_coefficient_α_eV_Å": 0}, "ground_state": {"method": "r²SCAN", "program": "dft", "energy_above_hull_meV_per_atom": 0, "magnetic_order": "none"}, "notes_on_the_results": {"notes": ["Without the coupling, neither edge is a threefold level that lies clear of the other bands, so no split-off energy is given."]}, "run_times": {"this_property": ["r²SCAN+SOC single point with band energies (12 atoms, 64 k-points, with a search for the band edges over many further k-points): 5 s on 16 vCPUs (AMD EPYC)."]}}